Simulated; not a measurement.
{"series": "Ions by the loss of iPr from GaMeₙ(iPr), in the gas", "what_changes": "the number of Me ligands, n", "about": "These values are gathered from the members' own records, and the series may have further members that aren't given here. A pair of members is compared in the methods that have both. The methods disagree on it if two put it in opposite orders, each by more than any stated margin, and it's otherwise too close to tell if one is within that margin. Signs are counted likewise. A percentage is null where the mean size is within the margin. Agreement between methods doesn't show that they're right.", "quantities": [{"quantity": "the threshold at 0 K of dissociative attachment, with the electron on what is lost, in eV", "methods_and_checks": ["A threshold is the least energy that an electron has to bring for the parts at rest, with no barrier or resonance calculated, and a negative one means that the step gives out energy. Single points in PySCF, in a triple-zeta basis with diffuse functions (quadruple zeta for CCSD(T)), on ωB97X-D3(BJ) structures, with a shared spin–orbit shift and, unless the value is vertical, zero-point energy. A member may never have been made. Each ion has the lowest form that any start reached. Other isomers weren't searched for, and may lie lower. Thresholds of attachment aren't checked against measurements."], "members": [{"member": "e⁻ + Ga(iPr) → Ga + iPr⁻", "ωB97M-V": 2.5, "PBE0-D3(BJ)": 2.54, "r²SCAN-D4": 2.43, "B2GP-PLYP-D3(BJ)": 2.6, "CCSD(T)": 2.5}, {"member": "e⁻ + GaMe(iPr) → GaMe + iPr⁻", "ωB97M-V": 1.26, "PBE0-D3(BJ)": 1.43, "r²SCAN-D4": 1.43, "B2GP-PLYP-D3(BJ)": 1.38, "CCSD(T)": 1.26}, {"member": "e⁻ + GaMe2(iPr) → GaMe2 + iPr⁻", "ωB97M-V": 3.1, "PBE0-D3(BJ)": 3.07, "r²SCAN-D4": 2.95, "B2GP-PLYP-D3(BJ)": 3.15, "CCSD(T)": 3.15}], "agreement": {"margin": 0.05, "all methods": {"on_each_member's_sign": {"agree": 3, "disagree": 0}, "on_each_pair's_order": {"agree": 3, "disagree": 0}}, "PBE0-D3(BJ) against ωB97M-V": {"on_each_member's_sign": {"agree": 3, "disagree": 0}, "on_each_pair's_order": {"agree": 3, "disagree": 0}, "mean_difference": 0.06, "mean_absolute_difference_as_percent_of_the_mean_size": 3.5, "mean_absolute_difference_in_changes_between_members_as_percent_of_their_mean_size": 10.9}, "r²SCAN-D4 against ωB97M-V": {"on_each_member's_sign": {"agree": 3, "disagree": 0}, "on_each_pair's_order": {"agree": 3, "disagree": 0}, "mean_difference": -0.0167, "mean_absolute_difference_as_percent_of_the_mean_size": 5.7, "mean_absolute_difference_in_changes_between_members_as_percent_of_their_mean_size": 17.4}, "B2GP-PLYP-D3(BJ) against ωB97M-V": {"on_each_member's_sign": {"agree": 3, "disagree": 0}, "on_each_pair's_order": {"agree": 3, "disagree": 0}, "mean_difference": 0.09, "mean_absolute_difference_as_percent_of_the_mean_size": 3.9, "mean_absolute_difference_in_changes_between_members_as_percent_of_their_mean_size": 3.8}, "CCSD(T) against ωB97M-V": {"on_each_member's_sign": {"agree": 3, "disagree": 0}, "on_each_pair's_order": {"agree": 3, "disagree": 0}, "mean_difference": 0.0167, "mean_absolute_difference_as_percent_of_the_mean_size": 0.7, "mean_absolute_difference_in_changes_between_members_as_percent_of_their_mean_size": 2.7}}}, {"quantity": "the threshold at 0 K of dissociative ionisation, in eV", "methods_and_checks": ["A threshold is the least energy that an electron has to bring for the parts at rest, with no barrier or resonance calculated, and a negative one means that the step gives out energy. Single points in PySCF, in a triple-zeta basis with diffuse functions (quadruple zeta for CCSD(T)), on ωB97X-D3(BJ) structures, with a shared spin–orbit shift and, unless the value is vertical, zero-point energy. A member may never have been made. Each ion has the lowest form that any start reached. Other isomers weren't searched for, and may lie lower. The check that follows covers only the members that are marked as within it. On 16 measured thresholds of dissociative ionisation (of halomethanes, three hydrides and three carbonyls), ωB97M-V is off by a mean of 0.25 eV (2.1%), which passes the limit of 3% that was set beforehand, as do its trends."], "members": [{"member": "e⁻ + Ga(iPr) → Ga⁺ + iPr + 2 e⁻", "ωB97M-V": 8.12, "PBE0-D3(BJ)": 8.17, "r²SCAN-D4": 8.17, "B2GP-PLYP-D3(BJ)": 8.2, "CCSD(T)": 8.25}, {"member": "e⁻ + GaMe(iPr) → GaMe⁺ + iPr + 2 e⁻", "ωB97M-V": 8.78, "PBE0-D3(BJ)": 8.74, "r²SCAN-D4": 8.73, "B2GP-PLYP-D3(BJ)": 8.8, "CCSD(T)": 8.92}, {"member": "e⁻ + GaMe2(iPr) → GaMe2⁺ + iPr + 2 e⁻", "ωB97M-V": 8.69, "PBE0-D3(BJ)": 8.58, "r²SCAN-D4": 8.53, "B2GP-PLYP-D3(BJ)": 8.68, "CCSD(T)": 8.87}], "agreement": {"margin": 0.05, "all methods": {"on_each_member's_sign": {"agree": 3, "disagree": 0}, "on_each_pair's_order": {"agree": 2, "disagree": 0, "too_close_to_tell": 1}}, "PBE0-D3(BJ) against ωB97M-V": {"on_each_member's_sign": {"agree": 3, "disagree": 0}, "on_each_pair's_order": {"agree": 3, "disagree": 0}, "mean_difference": -0.0333, "mean_absolute_difference_as_percent_of_the_mean_size": 0.8, "mean_absolute_difference_in_changes_between_members_as_percent_of_their_mean_size": 24.2}, "r²SCAN-D4 against ωB97M-V": {"on_each_member's_sign": {"agree": 3, "disagree": 0}, "on_each_pair's_order": {"agree": 3, "disagree": 0}, "mean_difference": -0.0533, "mean_absolute_difference_as_percent_of_the_mean_size": 1.0, "mean_absolute_difference_in_changes_between_members_as_percent_of_their_mean_size": 31.8}, "B2GP-PLYP-D3(BJ) against ωB97M-V": {"on_each_member's_sign": {"agree": 3, "disagree": 0}, "on_each_pair's_order": {"agree": 3, "disagree": 0}, "mean_difference": 0.03, "mean_absolute_difference_as_percent_of_the_mean_size": 0.4, "mean_absolute_difference_in_changes_between_members_as_percent_of_their_mean_size": 13.6}, "CCSD(T) against ωB97M-V": {"on_each_member's_sign": {"agree": 3, "disagree": 0}, "on_each_pair's_order": {"agree": 2, "disagree": 0, "too_close_to_tell": 1}, "mean_difference": 0.15, "mean_absolute_difference_as_percent_of_the_mean_size": 1.8, "mean_absolute_difference_in_changes_between_members_as_percent_of_their_mean_size": 7.6}}}, {"quantity": "the threshold at 0 K of dissociative attachment, with the electron on what remains, in eV", "methods_and_checks": ["A threshold is the least energy that an electron has to bring for the parts at rest, with no barrier or resonance calculated, and a negative one means that the step gives out energy. Single points in PySCF, in a triple-zeta basis with diffuse functions (quadruple zeta for CCSD(T)), on ωB97X-D3(BJ) structures, with a shared spin–orbit shift and, unless the value is vertical, zero-point energy. A member may never have been made. Each ion has the lowest form that any start reached. Other isomers weren't searched for, and may lie lower. Thresholds of attachment aren't checked against measurements."], "members": [{"member": "e⁻ + Ga(iPr) → Ga⁻ + iPr", "note": "One determinant may give only part of the spin–orbit lowering of the free Ga⁻, so thresholds that produce it may be too high.", "ωB97M-V": 2.03, "PBE0-D3(BJ)": 1.8, "r²SCAN-D4": 1.59, "B2GP-PLYP-D3(BJ)": 2.08, "CCSD(T)": 2.02}, {"member": "e⁻ + GaMe2(iPr) → GaMe2⁻ + iPr", "ωB97M-V": 1.83, "PBE0-D3(BJ)": 1.78, "r²SCAN-D4": 1.64, "B2GP-PLYP-D3(BJ)": 1.87, "CCSD(T)": 1.87}], "agreement": {"margin": 0.05, "all methods": {"on_each_member's_sign": {"agree": 2, "disagree": 0}, "on_each_pair's_order": {"agree": 0, "disagree": 0, "too_close_to_tell": 1}}, "PBE0-D3(BJ) against ωB97M-V": {"on_each_member's_sign": {"agree": 2, "disagree": 0}, "on_each_pair's_order": {"agree": 0, "disagree": 0, "too_close_to_tell": 1}, "mean_difference": -0.14, "mean_absolute_difference_as_percent_of_the_mean_size": 7.3, "mean_absolute_difference_in_changes_between_members_as_percent_of_their_mean_size": 90.0}, "r²SCAN-D4 against ωB97M-V": {"on_each_member's_sign": {"agree": 2, "disagree": 0}, "on_each_pair's_order": {"agree": 0, "disagree": 0, "too_close_to_tell": 1}, "mean_difference": -0.315, "mean_absolute_difference_as_percent_of_the_mean_size": 16.3, "mean_absolute_difference_in_changes_between_members_as_percent_of_their_mean_size": 125.0}, "B2GP-PLYP-D3(BJ) against ωB97M-V": {"on_each_member's_sign": {"agree": 2, "disagree": 0}, "on_each_pair's_order": {"agree": 1, "disagree": 0}, "mean_difference": 0.045, "mean_absolute_difference_as_percent_of_the_mean_size": 2.3, "mean_absolute_difference_in_changes_between_members_as_percent_of_their_mean_size": 5.0}, "CCSD(T) against ωB97M-V": {"on_each_member's_sign": {"agree": 2, "disagree": 0}, "on_each_pair's_order": {"agree": 1, "disagree": 0}, "mean_difference": 0.015, "mean_absolute_difference_as_percent_of_the_mean_size": 1.3, "mean_absolute_difference_in_changes_between_members_as_percent_of_their_mean_size": 25.0}}}]}